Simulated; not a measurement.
{"formula": "Ba5Sb3O", "space_group": "I4/mcm", "property": "Bader charges", "method": {"name": "r²SCAN+rVV10, with Bader's analysis of the density", "program": "our DFT code", "known_error": "In our tests on over 100 crystals, our DFT code's and VASP's mean charges of an element differed by 0.01 e in the median, and by about 0.3 e at most, in perchlorates, where our DFT code's match a calculation with all the electrons."}, "notes": ["Sites are numbered by element in the order of the structure's list, and are given only where an element's atoms differ by 0.05 e or more.", "A Bader charge is not an oxidation state: in a salt it's usually smaller, and in an alloy it also counts how the atoms share the space.", "Our own script averages the atoms' charges, and gives any maximum of the density on a bond between two like atoms of a non-metal or metalloid to those atoms.", "The values leave out spin–orbit coupling.", "The remaining notes are on the crystal's structure and ground state.", "r²SCAN+rVV10 can choose the wrong magnetic order, or give one to a crystal that really has none."], "caution": "The crystal's structure or ground state is in some doubt; see the notes after the results.", "values": {"mean_charges_e": {"Ba": 1.3, "Sb": -1.69, "O": -1.45}, "charges_of_unlike_sites_e": {"Ba1": 1.25, "Ba2": 1.32, "Sb1": -1.93, "Sb2": -1.57}, "mean_basin_volumes_Å3": {"Ba": 30.2, "Sb": 53.9, "O": 18.6}}, "structure": {"cell": {"a": 9.148, "c": 15.835}, "sites": [["Ba", "4c", 0, 0, 0], ["Ba", "16l", 0.1528, 0.6528, 0.1529], ["Sb", "4a", 0, 0, 0.25], ["Sb", "8h", 0.3648, 0.8648, 0], ["O", "4b", 0, 0.5, 0.25]], "relaxed_in": "r²SCAN+rVV10", "starting_structure": "a calculated one from the Open Quantum Materials Database"}, "ground_state": {"method": "r²SCAN+rVV10", "program": "our DFT code", "energy_above_hull_meV_per_atom": 15, "magnetic_order": "antiferromagnetic"}, "notes_on_the_results": {"notes": ["The remaining notes are on the crystal's structure and ground state.", "The ground state's band edges weren't searched for again with spin–orbit coupling, so its gap with that may be too wide.", "In r²SCAN+rVV10, a gap as narrow as this crystal's is often half the real one, or less."]}, "run_times": {"this_property": ["Our DFT code, r²SCAN+rVV10 single point with Bader charges (36 atoms, 64 k-points, spin-polarised): 3.5 min on 16 vCPUs (AMD EPYC)."]}}